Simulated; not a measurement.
{"formula": "Sr3Mg2Bi4", "space_group": "C2/m", "property": "optical response and colour of a metal", "method": {"name": "r²SCAN+rVV10", "program": "dft", "known_error": "In our tests on 21 metals, its reflectance near 633 nm missed the measured one by 4 percentage points in the median, but by 19 to 28 in copper, TiN and AuAl₂, and in an earlier test by 38 in VN."}, "notes": ["The spectrum is that of independent particles, without local fields or spin–orbit coupling. The free electrons' damping isn't calculated, but taken as 0.1 eV. The transitions between bands are smeared by 0.1 eV, and their lifetimes, which would smooth peaks and dips, are left out.", "A reflectance is a flat surface's at normal incidence, and the colour is that of its mirror reflection in daylight. They and ε are means over polarisations. The film is free-standing and has that mean ε, and the sunlight is AM1.5G. The sphere is far smaller than the wavelength, and a value for a range is a mean over photon energy.", "The lowest plasmon is taken as the first energy at which ε₁ rises through zero with an ε₂ under 2, or under 5 if that zero is sharp. The strongest peak of energy loss can lie far higher. Over 8 eV ε₁ often grazes zero, so the plasmon can be many eV wide, and another zero could have counted. Its energy hasn't been tested against measurement."], "structure": {"cell": {"a": 14.62, "b": 4.584, "c": 10.176, "beta": 118.95}, "sites": [["Sr", "2a", 0, 0, 0], ["Sr", "4i", 0.379, 0, 0.2969], ["Mg", "4i", 0.3078, 0, 0.6385], ["Bi", "4i", 0.0835, 0, 0.3962], ["Bi", "4i", 0.3065, 0, 0.9242]], "relaxed_in": "r²SCAN+rVV10", "starting_structure": "a calculated one from the Alexandria database"}, "values": {"unscreened_plasma_energy_of_free_electrons_eV": 2.32, "least_unscreened_plasma_energy_over_polarisations_eV": 0.94, "polarisation_of_plasmon_and_onset": "in the direction in which the crystal conducts best", "lowest_plasmon_eV": 10.65, "interband_onset_eV": null, "reflectance_percent": {"450 nm": 44, "550 nm": 37, "633 nm": 36, "650 nm": 36}, "permittivity_at_633_nm": {"ε1": 8.0, "ε2": 7.3}, "interband_ε2": {"0.5 eV": 14, "0.75 eV": 16, "1 eV": 12, "1.25 eV": 9.9, "1.5 eV": 6.5, "2 eV": 7.5, "3 eV": 14, "5 eV": 7.1}, "colour_CIELAB": {"L*": 68, "a*": 1, "b*": -7, "C*": 7}, "sunlight_absorbed_by_an_opaque_piece_percent": 60, "daylight_through_a_10_nm_film_percent": 43, "width_of_hyperbolic_range_eV": 0.08, "absorption_of_a_small_sphere_in_water_um2_per_um3": {"400 to 700 nm": 12, "700 to 1350 nm": 6.5}, "mean_interband_ε2_from_800_to_2500_nm": 12}, "ground_state": {"method": "r²SCAN+rVV10", "program": "dft", "energy_above_hull_meV_per_atom": 98, "magnetic_order": "none"}, "notes_on_the_results": {"notes": ["The free electrons' plasma energy is 2.32 eV (2.8 at 28° from c, 2.7 along b and 0.9 at 56° from a). The plasmon is given for light polarised in the direction in which the crystal conducts best. That polarisation's ε₁ first rises through zero at 1.38 eV, but with an ε₂ of 12 that is too damped to count as a plasmon. The lowest zero that is sharp, or has little loss, is the plasmon at 10.65 eV.", "Up to 8 eV, the mean ε₂ of the transitions between bands has a local peak of 14 at 3.0 eV. For light polarised in the direction in which the crystal conducts best, the ε₂ of the transitions between bands is already over 1 at 0.3 eV, the lowest energy that is looked at, so no onset is given. A clear window, in which it stays under 1 just above the plasmon, is looked for only where the plasmon lies under 5 eV.", "At 633 nm, by axis, ε is 1.4 + 12i at 25° from c, 6.4 + 5.7i along b and 16 + 4.0i at 54° from a. Depending on the polarisation, the reflectance runs from 27 to 44%, a contrast of 16 points by the unrounded values.", "Between 0.5 and 5 eV, a small sphere of it in water absorbs with its most prominent peak at 1.40 eV, where its cross-section for each volume is 8.8 μm² per μm³ and ε is 1.9 + 8.5i for the polarisation that absorbs most. By 5 eV that cross-section has risen further, to 74. The sphere's plasmon needs ε₁ near −3.5 and a small ε₂.", "From 0.38 eV to 0.46 eV the crystal is hyperbolic: ε₁ is negative for one polarisation and positive for another, and in both larger in size than ε₂. The loss matters least at 0.39 eV, where ε is −31 + 27i along b and 5.7 + 4.9i at 54° from a. Its lower end is set by the positive ε₁, and just beyond it ε is 5.0 + 5.7i at 53° from a. Its upper end is set by the negative ε₁, and just beyond it ε is −17 + 18i along b.", "The remaining notes are on the crystal's structure and ground state.", "Another structure of this formula, one from Alexandria in space group C2/m too but with its atoms arranged differently, lies 73 meV per atom below the crystal."]}, "run_times": {"this_property": ["r²SCAN+rVV10 single point with independent-particle optics (9 atoms, 200 k-points, 100-point k-mesh for the optics, 151 bands, k·p interpolation between the k-points): 45 s on 16 vCPUs (Intel Xeon)."]}}